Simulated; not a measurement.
{"formula": "PdPtB", "space_group": "Fdd2", "property": "orbital make-up of the electronic states", "method": {"name": "r²SCAN, with Löwdin's projections of the states", "program": "our DFT code", "known_error": "In our tests on 61 crystals, our DFT code and VASP agreed within 0.05 eV on a centre and 1 point on a share nine times in ten, but another choice of orbitals often changes a share by 10 to 60% of itself, and typically moves a centre by 0.1 eV, or by 0.3 for an early metal's d and 0.7 for a metal's p."}, "notes": ["Our DFT code projects the states on free atoms' orbitals, made orthogonal by Löwdin's method, and our own script averages over energy, so counts and shares are approximate.", "A shell's centre is the mean energy of the middle 80% of its filled states, over all its element's atoms, and its marks are the means around their 10% and 90% points. Its count includes its share of the bonds, so a formally empty shell has one too.", "Energies are from the Fermi level, and states are counted down to −12 eV, or −17 for B 2p. A shell may have gaps between its marks, so its centre is a mean and needn't be a level. Weight in a distant band can pull a mark far out, and the centre too.", "Densities of states are of both spins, and are converged to about 5%, except beside narrow peaks and in dips. Those at the Fermi level are averaged over about 0.1 eV, so beside a steep edge they take in its tail.", "The rest of the states lies in shells that aren't named, such as most elements' outer s, or in no orbital, as between the atoms. Most metals' empty p shells aren't projected on, so their neighbours' counts and shares take in part of that weight.", "These states are calculated without spin–orbit coupling, which would split Pt 5d."], "caution": "The crystal's structure or ground state is in some doubt; see the notes after the results.", "structure": {"cell": {"a": 8.733, "b": 10.408, "c": 6.715}, "sites": [["Pd", "16b", 0.0767, 0.1204, 0], ["Pt", "16b", 0.0195, 0.1314, 0.4262], ["B", "16b", 0.0501, 0.2279, 0.7065]], "relaxed_in": "r²SCAN", "starting_structure": "a calculated one, made by putting other elements into a structure from the Materials Project or the Crystallography Open Database and relaxing it with the learned potential PET-OMat"}, "values": {"filled_shells": {"Pd 4d": {"electrons_per_atom": 9.2, "centre_eV": -3.16, "lower_mark_eV": -5.8, "upper_mark_eV": -1.3}, "Pt 5d": {"electrons_per_atom": 8.8, "centre_eV": -4.64, "lower_mark_eV": -7.6, "upper_mark_eV": -1.8}, "B 2p": {"electrons_per_atom": 2.4, "centre_eV": -5.44, "lower_mark_eV": -7.6, "upper_mark_eV": -1.8}}, "states_at_the_fermi_level_per_eV_per_atom": 0.28, "mean_states_per_eV_per_atom_in_ranges_from_the_fermi_level": {"−1.5 to 0 eV": 0.49, "−0.3 to 0 eV": 0.26, "0 to 0.3 eV": 0.32, "0 to 1.5 eV": 0.3}, "shares_at_the_fermi_level_percent": {"Pd 4d": 27, "Pt 5d": 26, "B 2p": 25, "the rest": 22}, "states_at_the_fermi_level_per_eV_per_atom_of_its_element": {"Pd 4d": 0.23, "Pt 5d": 0.22, "B 2p": 0.21}}, "ground_state": {"method": "r²SCAN", "program": "our DFT code", "energy_above_hull_meV_per_atom": 21, "magnetic_order": "none"}, "notes_on_the_results": {"notes": ["Within 1.5 eV of the Fermi level the density of states, per eV and atom and averaged over about 0.1 eV, is highest (1.14) at the lower end of that range. Within 1.5 eV of the Fermi level it is lowest (0.14) at +0.65 eV.", "The remaining notes are on the crystal's structure and ground state.", "The crystal lies 21 meV per atom above another structure of this formula, one from Alexandria in space group Pmn2_1."]}, "run_times": {"this_property": ["Our DFT code, r²SCAN single point with density of states (12 atoms, 8×8×8 k-mesh, 14×14×14 k-mesh for the density of states): 53 s on 16 vCPUs (AMD EPYC)."]}}